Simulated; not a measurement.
{"formula": "LaYCo10", "space_group": "Pmmm", "property": "orbital make-up of the electronic states", "method": {"name": "r²SCAN, with Löwdin's projections of the states", "program": "our DFT code", "known_error": "In our tests on 61 crystals, our DFT code and VASP agreed within 0.05 eV on a centre and 1 point on a share nine times in ten, but another choice of orbitals often changes a share by 10 to 60% of itself, and typically moves a centre by 0.1 eV, or by 0.3 for an early metal's d and 0.7 for a metal's p."}, "notes": ["Our DFT code projects the states on free atoms' orbitals, made orthogonal by Löwdin's method, and our own script averages over energy, so counts and shares are approximate.", "A shell's centre is the mean energy of the middle 80% of its filled states, over all its element's atoms, and its marks are the means around their 10% and 90% points. Its count includes its share of the bonds, so a formally empty shell has one too.", "Energies are from the Fermi level, and states are counted down to −12 eV, or −17 for La 5d and Y 4d. A shell may have gaps between its marks, so its centre is a mean and needn't be a level. Weight in a distant band can pull a mark far out, and the centre too.", "Densities of states are of both spins, and are converged to about 5%, except beside narrow peaks and in dips. Those at the Fermi level are averaged over about 0.1 eV, so beside a steep edge they take in its tail.", "The rest of the states lies in shells that aren't named, such as most elements' outer s, or in no orbital, as between the atoms. Most metals' empty p shells aren't projected on, so their neighbours' counts and shares take in part of that weight.", "The d shells of La and Y are wide enough to take in part of the neighbours' states, so their weight in the filled states and at the Fermi level can be too high.", "The f shell of La is empty in the free atom, so its count is mixed in from other states, and its weight in the filled states and at the Fermi level depends much on the projection.", "The remaining notes are on the crystal's structure and ground state.", "r²SCAN puts the magnetic metals Cr, Fe and Co too low in energy beside many of their compounds, so one that has been made can seem unstable, most of all where that element is among its competing phases.", "r²SCAN can give a metal moments that are too large, or that the real one lacks, and can choose the wrong order."], "structure": {"cell": {"a": 3.865, "b": 4.952, "c": 8.959}, "sites": [["La", "1a", 0, 0, 0], ["Y", "1g", 0, 0.5, 0.5], ["Co", "1d", 0.5, 0, 0.5], ["Co", "1f", 0.5, 0.5, 0], ["Co", "2q", 0, 0, 0.3449], ["Co", "2r", 0, 0.5, 0.1736], ["Co", "4v", 0.5, 0.2563, 0.2595]], "relaxed_in": "r²SCAN", "starting_structure": "a calculated one from the Materials Project"}, "values": {"filled_shells": {"La 5d": {"electrons_per_atom": 2.6, "centre_eV": -2.83, "lower_mark_eV": -5.3, "upper_mark_eV": -0.8}, "La 4f": {"electrons_per_atom": 0.2, "centre_eV": -1.85, "lower_mark_eV": -4.0, "upper_mark_eV": -0.3}, "Y 4d": {"electrons_per_atom": 2.3, "centre_eV": -2.91, "lower_mark_eV": -5.3, "upper_mark_eV": -0.5}, "Co 3d": {"electrons_per_atom": 7.7, "centre_eV": -2.74, "lower_mark_eV": -4.5, "upper_mark_eV": -1.0}}, "states_at_the_fermi_level_per_eV_per_atom": 0.67, "mean_states_per_eV_per_atom_in_ranges_from_the_fermi_level": {"−1.5 to 0 eV": 0.88, "−0.3 to 0 eV": 0.75, "0 to 0.3 eV": 0.85, "0 to 1.5 eV": 1.13}, "shares_at_the_fermi_level_percent": {"Co 3d": 77, "Y 4d": 6, "La 5d": 4, "La 4f": 1, "the rest": 13}, "states_at_the_fermi_level_per_eV_per_atom_of_its_element": {"La 5d": 0.35, "La 4f": 0.054, "Y 4d": 0.45, "Co 3d": 0.62}}, "ground_state": {"method": "r²SCAN", "program": "our DFT code", "energy_above_hull_meV_per_atom": 45, "magnetic_order": "ferromagnetic"}, "notes_on_the_results": {"notes": ["Within 1.5 eV of the Fermi level the density of states, per eV and atom and averaged over about 0.1 eV, is highest (1.49) at the lower end of that range. Within 1.5 eV of the Fermi level it is lowest (0.46) at the upper end of that range."]}, "run_times": {"this_property": ["Our DFT code, r²SCAN single point with density of states (12 atoms, 252 k-points, 1,768-point k-mesh for the density of states, spin-polarised): 1.7 min on 16 vCPUs (AMD EPYC)."]}}